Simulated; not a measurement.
{"material": "amorphous SiO₂/largely crystalline HfO₂ with an oxide layer of Th, at 3.6×10¹⁴ cations/cm²", "family": "thinner and thicker dipole layers between amorphous silica and largely crystalline hafnia", "design": {"dopant": "Th", "codopant": null, "share": 50, "cations": 4}, "added_cations_1e14_per_cm2": {"Th": 3.63}, "method": "Learned potentials made this structure. NEP89 quenched the two films, and PET-MAD relaxed them, and then, with every mass set to 25 u, melted the middle of the stack at 5000 K, held it at 3200 K for 4.5 ps, cooled it to 1400 K in 9 ps and then to 100 K, and relaxed it. r²SCAN at 500 eV (PAW, Γ point, dipole correction) then relaxed it for up to 12 steps, towards 0.12 eV/Å. Atoms tagged 0 stayed where the potentials put them, and those tagged 2 moved as one body. The undoped stacks' and crystalline oxides' values were calculated beforehand in the DFT code, with the same PAW files. A threshold shift is the vacuum step of a blank, which is the same stack with a layer of HfO₂, less this stack's. The blank's layer has as many cations as this one. What HSE06 adds to the blank is taken from a blank with eight. No cell was tested for whether bonds still join the silica to the hafnia.", "check_against_measurements": "At this dose the method failed its check. With La, Al and Y, mean shifts from the blank were 0.165 V off, where predicting no shift gives 0.166, though the three came out in the measured order. From the stack with no layer, which wasn't the check's zero, they were 0.05 V off. The measured values were interpolated or scaled from other doses, and the other elements and quantities are unchecked at this one. No measured shift was compared for Th.", "limits": "There is no silicon channel, gate metal or fixed charge, and the layer was put at the interface by hand. The potentials have no explicit long-range electrostatics. PET-MAD's energies favour large dipoles more than r²SCAN's do, so it probably exaggerates differences between layers. The slab's free faces can set its gap. The melt's height is fixed by an assumed volume for each oxide, which the added thickness mostly repeats.", "note": "This is one small glass. Its step scatters from glass to glass by 0.6 to 1.2 V, depending on the layer, so only the mean of many is a prediction. A state's shares are as the DFT code divides it among the atoms, and another division would give other shares.", "zero_of_the_shifts": "The blank only adds HfO₂ to HfO₂, which should shift nothing, yet its vacuum step lies 0.21 ± 0.05 V from that of the stack with no layer, for an unknown cause. So the zero of these shifts is unsure by about that much, and those from the blank were mostly more negative than the measured ones.", "threshold_shift_of_all_cells_V": {"mean": -0.391, "standard_error": 0.071, "cells": 128, "mean_from_the_stack_with_no_layer": -0.178}, "r2SCAN": {"vacuum_step_hafnia_less_silica_eV": -1.972, "slab_gap_eV": 4.114, "highest_filled_state_shares": {"Si": 0.02, "O": 0.94, "Hf": 0.01, "Th": 0.03}, "lowest_empty_state_shares": {"Si": 0.0, "O": 0.39, "Hf": 0.6, "Th": 0.0}, "threshold_shift_V": 0.441, "largest_force_left_eV_per_angstrom": 0.097, "dopants": {"Th": {"effective_coordination_number": 5.13, "oxygen_bond_angstrom": 2.3, "share_of_its_oxygens_on_Si": 0.58, "share_of_its_oxygens_on_Hf": 0.47}}, "Si_O_Si_bridges": 42, "oxygens_on_one_Si": 12, "O_O_bonds": 0}, "structure_from_the_learned_potentials": {"cell_angstrom": [10.5, 10.5, 28.0], "elements": "Si O O Si O O O O O O O O O O Si O O O O Si O Si O Si O O O Si O O Si O Si Si O O O O O Si O O Si Si Si Si Si O O O O O O Si Si O O O Si Si Si Si O O O O O O Si Si O O O O Hf O O Hf Hf O O Hf O O O O O Hf Hf O O Hf Hf O O Hf O O O O O Hf O O O Hf Hf Hf O O Hf O O O Hf O O O O O O O O Hf O Hf Hf Hf Hf O O O O O O O O Hf Hf Hf Hf O O O O O O O O Th O Th Th Th O O", "tags": "100111110011010010000000101011011001100100010100000110010011110011111001221221222221111112221121211121212221121212221122112211212111221212221111111111111111", "positions_angstrom": [[4.706, 5.084, 9.662], [6.033, 1.217, 6.254], [3.886, 8.082, 8.57], [4.488, 6.272, 12.359], [0.529, 2.022, 11.802], [3.33, 7.294, 13.011], [10.444, 0.92, 9.29], [5.846, 4.021, 10.215], [4.447, 2.524, 7.981], [1.002, 2.716, 5.217], [3.08, 4.684, 9.561], [7.39, 2.356, 11.46], [8.086, 0.843, 7.94], [8.856, 9.715, 10.328], [3.244, 1.565, 8.51], [6.092, 9.52, 7.786], [0.757, 3.366, 9.648], [9.304, 9.105, 7.989], [6.905, 5.936, 5.983], [1.547, 9.244, 5.821], [5.449, 5.414, 8.233], [9.769, 4.477, 8.45], [0.288, 3.91, 7.35], [2.596, 6.413, 5.944], [7.937, 4.892, 11.64], [10.462, 9.365, 5.542], [5.479, 9.114, 12.833], [6.982, 0.121, 6.956], [8.075, 5.479, 14.177], [4.622, 6.319, 10.725], [2.14, 1.703, 5.832], [1.261, 5.126, 11.617], [7.572, 6.092, 12.756], [4.805, 9.402, 8.757], [7.857, 9.764, 5.888], [8.592, 3.691, 9.41], [1.457, 7.904, 9.674], [8.753, 5.523, 7.76], [1.642, 5.239, 5.346], [0.9, 1.85, 10.258], [5.622, 3.816, 6.081], [9.032, 7.354, 5.925], [8.516, 5.862, 6.196], [4.559, 9.903, 11.706], [4.952, 2.414, 6.43], [5.636, 10.47, 13.731], [9.152, 8.893, 6.354], [4.192, 6.049, 5.924], [2.104, 0.169, 5.28], [2.278, 7.878, 5.239], [9.487, 4.816, 5.335], [2.528, 1.613, 9.971], [0.833, 8.308, 12.464], [5.515, 5.344, 6.597], [2.284, 7.912, 8.321], [5.282, 9.748, 10.277], [2.138, 6.531, 7.499], [2.01, 1.713, 7.468], [9.141, 10.481, 8.946], [2.343, 8.642, 12.856], [1.495, 4.775, 10.068], [7.424, 3.747, 10.581], [3.814, 0.082, 8.348], [1.738, 9.137, 7.424], [0.204, 5.594, 9.332], [7.113, 0.572, 13.524], [6.016, 6.467, 12.854], [1.018, 1.715, 16.835], [7.367, 2.116, 13.072], [0.465, 4.179, 5.76], [3.65, 2.209, 5.482], [3.046, 9.412, 11.583], [7.406, 10.075, 22.716], [2.158, 3.064, 22.734], [7.865, 8.482, 18.446], [2.158, 10.069, 22.722], [4.601, 6.561, 22.783], [10.436, 6.244, 16.36], [6.03, 3.064, 21.242], [9.845, 3.068, 22.78], [7.405, 3.072, 22.71], [0.785, 10.07, 21.25], [9.847, 6.571, 22.774], [1.758, 3.024, 14.194], [9.41, 5.098, 17.864], [6.424, 8.456, 16.974], [6.143, 10.086, 19.074], [4.945, 3.244, 17.468], [7.686, 4.69, 18.726], [2.157, 6.571, 22.732], [4.601, 3.059, 22.778], [0.787, 3.07, 21.259], [2.282, 4.682, 18.712], [1.339, 4.744, 16.97], [10.17, 4.819, 20.964], [5.108, 10.02, 17.299], [2.194, 8.317, 20.77], [8.827, 2.932, 19.035], [1.35, 7.61, 16.74], [3.954, 4.862, 12.919], [7.442, 8.318, 20.765], [7.727, 3.803, 15.277], [10.168, 8.32, 20.958], [1.342, 6.507, 19.161], [2.197, 4.822, 20.777], [8.7, 8.319, 22.347], [3.45, 1.312, 22.355], [7.563, 1.389, 18.564], [4.081, 5.214, 17.994], [7.444, 4.827, 20.761], [1.997, 1.306, 18.559], [4.6, 10.062, 22.78], [3.413, 2.825, 18.67], [9.847, 10.069, 22.773], [8.697, 1.319, 22.344], [7.44, 1.32, 20.758], [3.218, 0.279, 17.291], [6.653, 6.545, 18.954], [10.169, 1.322, 20.96], [4.914, 1.312, 20.959], [1.18, 10.008, 19.075], [8.524, 7.276, 12.264], [4.919, 4.815, 20.967], [3.449, 8.311, 22.356], [6.255, 3.189, 19.132], [5.271, 6.727, 17.259], [8.697, 4.819, 22.347], [2.022, 8.26, 18.44], [6.031, 10.065, 21.248], [6.536, 4.664, 16.898], [8.275, 2.376, 16.723], [2.38, 9.69, 14.115], [2.194, 1.324, 20.77], [4.917, 8.313, 20.965], [8.775, 2.605, 13.728], [7.407, 6.57, 22.726], [9.083, 7.555, 17.268], [0.788, 6.57, 21.255], [6.036, 6.565, 21.253], [3.452, 4.812, 22.36], [10.102, 3.166, 17.344], [8.671, 10.279, 18.379], [4.55, 6.436, 15.528], [0.798, 5.869, 14.513], [0.939, 3.087, 19.101], [9.749, 4.142, 15.567], [5.862, 1.426, 17.308], [5.004, 10.456, 15.215], [3.997, 8.216, 17.967], [10.042, 7.837, 10.784], [6.385, 3.033, 14.004], [2.932, 5.117, 14.827], [0.044, 3.921, 13.147], [2.694, 1.174, 15.015], [3.878, 3.046, 15.808], [4.58, 0.793, 12.687]]}, "structure_after_r2SCAN": {"cell_angstrom": [10.5, 10.5, 28.0], "elements": "Si O O Si O O O O O O O O O O Si O O O O Si O Si O Si O O O Si O O Si O Si Si O O O O O Si O O Si Si Si Si Si O O O O O O Si Si O O O Si Si Si Si O O O O O O Si Si O O O O Hf O O Hf Hf O O Hf O O O O O Hf Hf O O Hf Hf O O Hf O O O O O Hf O O O Hf Hf Hf O O Hf O O O Hf O O O O O O O O Hf O Hf Hf Hf Hf O O O O O O O O Hf Hf Hf Hf O O O O O O O O Th O Th Th Th O O", "tags": "100111110011010010000000101011011001100100010100000110010011110011111001221221222221111112221121211121212221121212221122112211212111221212221111111111111111", "positions_angstrom": [[4.787, 4.953, 9.644], [6.033, 1.217, 6.254], [3.886, 8.082, 8.57], [4.761, 5.929, 12.38], [0.643, 1.709, 11.74], [3.633, 6.903, 13.112], [10.489, 0.847, 9.202], [5.942, 3.86, 10.133], [4.447, 2.524, 7.981], [1.002, 2.716, 5.217], [3.148, 4.604, 9.513], [7.508, 2.12, 11.33], [8.086, 0.843, 7.94], [8.886, 9.713, 10.347], [3.244, 1.565, 8.51], [6.092, 9.52, 7.786], [0.808, 3.264, 9.671], [9.304, 9.105, 7.989], [6.905, 5.936, 5.983], [1.547, 9.244, 5.821], [5.449, 5.414, 8.233], [9.769, 4.477, 8.45], [0.288, 3.91, 7.35], [2.596, 6.413, 5.944], [8.081, 4.608, 11.612], [10.462, 9.365, 5.542], [5.846, 8.705, 12.618], [6.982, 0.121, 6.956], [8.422, 5.054, 14.156], [4.795, 6.138, 10.76], [2.14, 1.703, 5.832], [1.461, 4.94, 11.604], [7.838, 5.736, 12.788], [4.805, 9.402, 8.757], [7.857, 9.764, 5.888], [8.644, 3.584, 9.322], [1.466, 7.904, 9.681], [8.753, 5.523, 7.76], [1.642, 5.239, 5.346], [0.954, 1.724, 10.182], [5.622, 3.816, 6.081], [9.032, 7.354, 5.925], [8.516, 5.862, 6.196], [4.747, 9.546, 11.722], [4.952, 2.414, 6.43], [6.1, 9.969, 13.615], [9.152, 8.893, 6.354], [4.192, 6.049, 5.924], [2.104, 0.169, 5.28], [2.278, 7.878, 5.239], [9.487, 4.816, 5.335], [2.586, 1.555, 9.98], [1.062, 7.885, 12.536], [5.515, 5.344, 6.597], [2.284, 7.912, 8.321], [5.338, 9.717, 10.252], [2.138, 6.531, 7.499], [2.01, 1.713, 7.468], [9.135, 10.458, 8.938], [2.581, 8.172, 12.926], [1.565, 4.669, 10.039], [7.507, 3.556, 10.515], [3.814, 0.082, 8.348], [1.738, 9.137, 7.424], [0.239, 5.516, 9.386], [7.49, 0.186, 13.25], [6.283, 6.106, 12.9], [1.617, 1.086, 16.763], [7.674, 1.774, 12.912], [0.465, 4.179, 5.76], [3.65, 2.209, 5.482], [3.259, 8.998, 11.664], [8.159, 9.4, 22.621], [2.911, 2.389, 22.638], [8.484, 7.872, 18.365], [2.912, 9.394, 22.626], [5.355, 5.886, 22.687], [11.037, 5.655, 16.336], [6.784, 2.389, 21.147], [10.599, 2.393, 22.684], [8.159, 2.396, 22.614], [1.539, 9.394, 21.154], [10.6, 5.896, 22.678], [2.272, 2.538, 14.13], [10.076, 4.477, 17.843], [7.071, 7.796, 16.884], [6.842, 9.421, 18.969], [5.58, 2.58, 17.397], [8.341, 4.04, 18.636], [2.911, 5.896, 22.637], [5.355, 2.384, 22.682], [1.541, 2.395, 21.163], [2.923, 4.019, 18.616], [1.935, 4.08, 16.883], [10.924, 4.144, 20.869], [5.742, 9.36, 17.176], [2.947, 7.642, 20.675], [9.512, 2.261, 18.918], [2.02, 6.95, 16.7], [4.265, 4.465, 12.823], [8.196, 7.643, 20.67], [8.231, 3.307, 15.171], [10.922, 7.645, 20.863], [2.047, 5.847, 19.079], [2.95, 4.146, 20.682], [9.454, 7.644, 22.252], [4.203, 0.636, 22.26], [8.226, 0.74, 18.429], [4.698, 4.562, 17.887], [8.197, 4.152, 20.665], [2.635, 0.651, 18.468], [5.354, 9.386, 22.685], [4.063, 2.162, 18.587], [10.6, 9.394, 22.677], [9.45, 0.644, 22.248], [8.194, 0.645, 20.663], [3.856, -0.364, 17.231], [7.328, 5.887, 18.906], [10.923, 0.647, 20.864], [5.668, 0.637, 20.863], [1.858, 9.346, 19.006], [8.738, 6.972, 12.313], [5.673, 4.14, 20.872], [4.203, 7.636, 22.26], [6.935, 2.524, 19.039], [5.94, 6.06, 17.167], [9.451, 4.144, 22.252], [2.724, 7.616, 18.367], [6.785, 9.39, 21.152], [7.123, 4.081, 16.852], [8.841, 1.838, 16.621], [2.671, 9.187, 14.199], [2.947, 0.649, 20.675], [5.671, 7.638, 20.869], [9.111, 2.251, 13.526], [8.161, 5.895, 22.631], [9.705, 6.937, 17.2], [1.542, 5.895, 21.16], [6.79, 5.89, 21.157], [4.206, 4.137, 22.265], [10.717, 2.558, 17.22], [9.336, 9.645, 18.216], [5.186, 5.831, 15.461], [1.374, 5.323, 14.502], [1.598, 2.436, 19.011], [10.254, 3.62, 15.475], [6.488, 0.768, 17.219], [5.637, 9.791, 15.138], [4.669, 7.569, 17.891], [10.129, 7.85, 10.869], [6.756, 2.583, 13.999], [3.496, 4.509, 14.868], [0.521, 3.533, 13.108], [3.216, 0.659, 14.938], [4.459, 2.454, 15.768], [4.835, 0.332, 12.839]]}, "run_times": ["melt and quench of 2 cells with the learned potential PET-MAD, 64 runs (156 atoms): 2,173 to 4,870 s each on 4 vCPUs (AMD EPYC, Intel Xeon).", "r²SCAN relaxation, 128 runs (156 atoms): 116 to 802 s each on 16 vCPUs (AMD EPYC, Intel Xeon).", "HSE06 single point, 4 runs (156 atoms): 356 to 681 s each on 16 vCPUs (AMD EPYC, Intel Xeon)."]}